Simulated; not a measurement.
{"formula": "MgAu3In", "space_group": "Cm", "property": "electric field gradients and quadrupole couplings", "method": {"name": "r²SCAN", "program": "dft", "known_error": "These runs use's own PAW data, which differ from the ground state's."}, "notes": ["The gradients are for atoms at rest. Vzz is the tensor's principal value of largest size. A coupling is the size of eQVzz/h, for the isotope's tabulated quadrupole moment Q (Stone, IAEA, INDC(NDS)-0833, 2021). A site's number counts its element's sites in the structure's order.", "Spin–orbit coupling is left out, which can move the gradients at and beside Au and In. In our tests it moved some heavy elements' by next to nothing, and Bi's in Bi₂Se₃ by over half."], "caution": "Some of these results are doubtful; see the notes after them.", "values": {"sites": {"Mg": {"Vzz_1e21_V_per_m2": 0.95, "asymmetry": 0.1, "isotope": "25Mg", "quadrupole_coupling_size_MHz": 4.55, "highest_NQR_line_MHz": 1.36}, "Au1": {"Vzz_1e21_V_per_m2": -13.0, "asymmetry": 0.5, "Vzz_axis": "towards a neighbouring Au", "isotope": "197Au", "quadrupole_coupling_size_MHz": 171, "highest_NQR_line_MHz": 89.2}, "Au2": {"Vzz_1e21_V_per_m2": -10.1, "asymmetry": 0.3, "Vzz_axis": "towards a neighbouring Au", "isotope": "197Au", "quadrupole_coupling_size_MHz": 134, "highest_NQR_line_MHz": 67.9}, "Au3": {"Vzz_1e21_V_per_m2": 11.5, "asymmetry": 0.78, "Vzz_axis": "at 46° to its shortest bond (to Mg)", "isotope": "197Au", "quadrupole_coupling_size_MHz": 152, "highest_NQR_line_MHz": 83.1}, "In": {"Vzz_1e21_V_per_m2": -5.0, "asymmetry": 0.69, "isotope": "115In", "quadrupole_coupling_size_MHz": 93.4, "highest_NQR_line_MHz": 15.0}}}, "structure": {"cell": {"a": 9.358, "b": 3.968, "c": 6.705, "beta": 132.49}, "sites": [["Mg", "2a", 0, 0, 0], ["Au", "2a", 0.2268, 0, 0.8553], ["Au", "2a", 0.3805, 0, 0.6021], ["Au", "2a", 0.7751, 0, 0.2013], ["In", "2a", 0.5906, 0, 0.4366]], "relaxed_in": "r²SCAN", "starting_structure": "a calculated one from the Alexandria database"}, "ground_state": {"method": "r²SCAN", "program": "dft", "energy_above_hull_meV_per_atom": 54, "magnetic_order": "none"}, "notes_on_the_results": {"notes": ["By Löwdin's projections in the DFT code, Au1's d orbitals hold 9.73 electrons, and dxy + dx²−y² − (dxz + dyz)/2 − dz² is 0.00, with z along the axis of Vzz; Au2's d orbitals hold 9.74 electrons, and dxy + dx²−y² − (dxz + dyz)/2 − dz² is +0.02, with z along the axis of Vzz; Au3's d orbitals hold 9.75 electrons, and dxy + dx²−y² − (dxz + dyz)/2 − dz² is −0.01, with z along the axis of Vzz. These counts move charge from anions to cations, so they compare only between sites with like neighbours, and to about 0.03 electron. A positive imbalance makes Vzz more positive, but uneven p orbitals, which aren't counted, often outweigh it.", "The gradient at Au1, Au2 and Au3 is less sure than the known error says. Those of linear gold(I) were 11 to 38% too small, and those of square-planar gold(III) up to 1.9 mm/s off, most of all where the measured one is near zero.", "At Mg and In, a coarser mesh of k-points may change the gradient by up to a quarter, or by 0.04 × 10²¹ V/m² where it is small."]}, "run_times": {"this_property": ["r²SCAN single point with electric field gradients (5 atoms, 4,320 k-points): 2.2 min on 4 vCPUs (Intel Xeon).", "r²SCAN single point with electric field gradients on a coarser k-mesh as a check (5 atoms, 2,048 k-points): 50 s on 4 vCPUs (Intel Xeon).", "r²SCAN single point (5 atoms, 1,080 k-points): 93 s on 4 vCPUs (Intel Xeon).", "Together these used 18 vCPU-minutes."]}}